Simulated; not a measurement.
{"material": "amorphous SiO₂/largely crystalline HfO₂ with an oxide layer of 50% In and 50% Li, at 3.6×10¹⁴ cations/cm²", "family": "thinner and thicker dipole layers between amorphous silica and largely crystalline hafnia", "design": {"dopant": "Li", "codopant": "In", "share": 50, "cations": 4}, "added_cations_1e14_per_cm2": {"In": 1.81, "Li": 1.81}, "method": "Learned potentials made this structure. NEP89 quenched the two films, and PET-MAD relaxed them, and then, with every mass set to 25 u, melted the middle of the stack at 5000 K, held it at 3200 K for 4.5 ps, cooled it to 1400 K in 9 ps and then to 100 K, and relaxed it. r²SCAN at 500 eV (PAW, Γ point, dipole correction) then relaxed it for up to 12 steps, towards 0.12 eV/Å. Atoms tagged 0 stayed where the potentials put them, and those tagged 2 moved as one body. The undoped stacks' and crystalline oxides' values were calculated beforehand in the DFT code, with the same PAW files. A threshold shift is the vacuum step of a blank, which is the same stack with a layer of HfO₂, less this stack's. The blank's layer has as many cations as this one. What HSE06 adds to the blank is taken from a blank with eight. No cell was tested for whether bonds still join the silica to the hafnia.", "check_against_measurements": "At this dose the method failed its check. With La, Al and Y, mean shifts from the blank were 0.165 V off, where predicting no shift gives 0.166, though the three came out in the measured order. From the stack with no layer, which wasn't the check's zero, they were 0.05 V off. The measured values were interpolated or scaled from other doses, and the other elements and quantities are unchecked at this one. No measured shift was compared for In. No measured shift was compared for Li.", "limits": "There is no silicon channel, gate metal or fixed charge, and the layer was put at the interface by hand. The potentials have no explicit long-range electrostatics. PET-MAD's energies favour large dipoles more than r²SCAN's do, so it probably exaggerates differences between layers. The slab's free faces can set its gap. The melt's height is fixed by an assumed volume for each oxide, which the added thickness mostly repeats.", "note": "This is one small glass. Its step scatters from glass to glass by 0.6 to 1.2 V, depending on the layer, so only the mean of many is a prediction. A state's shares are as the DFT code divides it among the atoms, and another division would give other shares.", "zero_of_the_shifts": "The blank only adds HfO₂ to HfO₂, which should shift nothing, yet its vacuum step lies 0.21 ± 0.05 V from that of the stack with no layer, for an unknown cause. So the zero of these shifts is unsure by about that much, and those from the blank were mostly more negative than the measured ones.", "threshold_shift_of_all_cells_V": {"mean": -0.477, "standard_error": 0.083, "cells": 128, "mean_from_the_stack_with_no_layer": -0.264}, "r2SCAN": {"vacuum_step_hafnia_less_silica_eV": -0.997, "slab_gap_eV": 3.161, "highest_filled_state_shares": {"O": 0.93, "Si": 0.05, "Hf": 0.0, "Li": 0.02, "In": 0.0}, "lowest_empty_state_shares": {"O": 0.5, "Si": 0.04, "Hf": 0.05, "Li": 0.0, "In": 0.4}, "threshold_shift_V": -0.994, "largest_force_left_eV_per_angstrom": 0.073, "dopants": {"In": {"effective_coordination_number": 4.33, "oxygen_bond_angstrom": 2.111, "share_of_its_oxygens_on_Si": 0.6, "share_of_its_oxygens_on_Hf": 0.7}, "Li": {"effective_coordination_number": 3.01, "oxygen_bond_angstrom": 1.914, "share_of_its_oxygens_on_Si": 0.43, "share_of_its_oxygens_on_Hf": 0.71}}, "Si_O_Si_bridges": 43, "oxygens_on_one_Si": 10, "O_O_bonds": 0}, "structure_from_the_learned_potentials": {"cell_angstrom": [10.5, 10.5, 27.0], "elements": "O O O Si O Si O Si O O O Si Si O Si O Si O O Si O O O Si Si O O O Si Si O Si O Si O Si O Si O Si O O Si O Si O O O O Si O O O O O O O O O O Si O Si O Si O O O O O Si O Hf Hf O Hf O O O O O O Hf O Hf Hf O Hf O Hf O O O O O Hf Hf Hf O O Hf O Hf O O O O Hf Hf O O O Hf O O O Hf O O Hf O O O Hf O O O O O O Hf O Hf O O O Hf O O Hf O O Hf O O O Li Li In In O O", "tags": "11101001101000111110100100000011100101010110010010110101001111001000111022211212212212111122111211121212112121212212112221222121211121221212122111111111", "positions_angstrom": [[2.686, 5.792, 9.824], [4.395, 2.379, 11.835], [4.372, 0.975, 9.66], [3.048, 6.274, 8.331], [5.943, 6.194, 9.857], [3.704, 4.766, 5.866], [3.866, 1.414, 7.376], [1.709, 8.803, 11.51], [0.061, 0.286, 14.352], [5.513, 8.206, 5.251], [6.365, 4.772, 11.968], [8.765, 9.824, 6.184], [5.03, 0.634, 8.193], [2.208, 0.648, 5.427], [1.241, 9.668, 14.269], [2.163, 9.656, 12.868], [5.666, 7.419, 8.85], [8.068, 8.66, 11.256], [8.496, 1.632, 9.709], [8.962, 6.721, 6.375], [3.868, 5.32, 12.254], [8.94, 5.704, 7.655], [10.147, 10.12, 5.339], [2.54, 5.834, 11.447], [7.987, 1.631, 8.17], [7.657, 6.452, 5.404], [0.04, 3.918, 8.812], [5.44, 9.821, 7.302], [5.764, 9.775, 5.694], [8.961, 4.293, 8.451], [0.152, 8.43, 11.703], [6.512, 9.15, 11.085], [10.5, 2.701, 11.112], [3.611, 1.467, 5.776], [2.461, 5.691, 5.263], [5.23, 5.151, 13.122], [8.666, 0.412, 7.374], [9.12, 1.788, 11.175], [1.766, 6.825, 7.51], [0.825, 10.204, 8.983], [6.324, 6.992, 7.448], [7.882, 4.411, 9.718], [4.09, 2.505, 10.271], [6.371, 1.542, 8.243], [6.106, 6.777, 5.843], [9.574, 0.313, 11.697], [8.414, 3.063, 7.521], [5.112, 5.533, 5.44], [1.901, 9.592, 10.104], [1.471, 6.856, 5.901], [6.186, 8.806, 9.513], [9.918, 9.531, 9.459], [4.819, 0.511, 5.099], [5.254, 6.508, 14.098], [8.879, 8.308, 6.78], [5.232, 3.629, 9.789], [3.632, 4.993, 7.486], [3.628, 3.132, 5.453], [2.709, 7.531, 11.772], [0.789, 1.32, 9.043], [9.485, 9.337, 11.015], [6.417, 0.223, 11.441], [1.202, 9.896, 5.846], [1.726, 8.403, 5.366], [6.36, 4.711, 10.313], [1.096, 9.805, 7.45], [4.09, 7.516, 8.529], [7.354, 10.024, 5.367], [8.139, 2.382, 12.314], [2.518, 2.991, 9.959], [0.906, 2.806, 9.717], [10.402, 6.494, 5.633], [4.137, 9.314, 21.467], [9.394, 9.309, 21.479], [5.284, 0.561, 21.901], [5.813, 0.364, 15.635], [1.694, 4.042, 18.235], [0.358, 2.309, 20.082], [4.835, 9.001, 15.139], [5.61, 5.813, 20.082], [5.28, 4.064, 21.896], [9.401, 7.428, 18.055], [4.133, 5.81, 21.466], [8.14, 2.309, 19.896], [6.046, 1.656, 12.713], [1.475, 0.561, 20.364], [6.88, 4.066, 18.193], [0.373, 7.429, 16.56], [1.73, 2.464, 16.132], [8.289, 5.764, 17.726], [0.361, 9.31, 20.084], [8.135, 5.812, 19.895], [1.662, 0.805, 18.23], [9.422, 4.01, 17.765], [4.11, 4.102, 17.294], [1.47, 7.56, 20.36], [5.772, 4.013, 16.236], [2.982, 2.376, 17.759], [9.63, 5.896, 16.122], [2.844, 0.566, 21.839], [0.695, 0.606, 16.531], [0.037, 7.555, 21.894], [2.859, 5.804, 17.76], [5.28, 7.561, 21.897], [4.345, 6.867, 17.054], [7.343, 0.518, 18.22], [8.098, 0.561, 21.857], [5.861, 7.485, 16.098], [4.135, 2.31, 21.469], [4.383, 1.391, 16.714], [2.883, 5.807, 19.877], [10.066, 9.473, 16.895], [1.471, 4.059, 20.362], [2.889, 9.322, 19.879], [5.531, 8.288, 11.965], [5.615, 9.314, 20.087], [8.107, 2.381, 17.802], [6.899, 5.681, 16.138], [2.84, 4.062, 21.835], [9.392, 2.306, 21.479], [0.355, 5.808, 20.079], [10.102, 3.53, 14.47], [8.095, 7.561, 21.852], [6.725, 4.061, 20.378], [0.037, 4.058, 21.896], [6.836, 2.359, 16.215], [2.888, 2.308, 19.878], [2.206, 10.275, 15.429], [2.841, 7.563, 21.829], [9.526, 1.75, 16.501], [8.258, 9.144, 17.822], [0.832, 8.185, 14.715], [9.389, 5.807, 21.478], [6.898, 7.508, 18.106], [8.094, 4.06, 21.852], [8.144, 9.318, 19.896], [0.309, 4.105, 16.237], [0.041, 0.558, 21.899], [1.631, 7.394, 18.146], [6.73, 0.562, 20.381], [5.391, 3.919, 14.209], [5.614, 2.311, 20.088], [6.725, 7.562, 20.379], [1.636, 5.684, 16.144], [4.776, 0.914, 14.039], [1.207, 5.267, 11.974], [0.053, 4.186, 12.702], [3.206, 1.368, 14.99], [4.152, 8.25, 13.368], [9.06, 1.771, 14.292], [7.262, 0.813, 14.249], [7.056, 9.214, 16.208]]}, "structure_after_r2SCAN": {"cell_angstrom": [10.5, 10.5, 27.0], "elements": "O O O Si O Si O Si O O O Si Si O Si O Si O O Si O O O Si Si O O O Si Si O Si O Si O Si O Si O Si O O Si O Si O O O O Si O O O O O O O O O O Si O Si O Si O O O O O Si O Hf Hf O Hf O O O O O O Hf O Hf Hf O Hf O Hf O O O O O Hf Hf Hf O O Hf O Hf O O O O Hf Hf O O O Hf O O O Hf O O Hf O O O Hf O O O O O O Hf O Hf O O O Hf O O Hf O O Hf O O O Li Li In In O O", "tags": "11101001101000111110100100000011100101010110010010110101001111001000111022211212212212111122111211121212112121212212112221222121211121221212122111111111", "positions_angstrom": [[2.674, 5.705, 9.779], [4.424, 2.25, 11.84], [4.35, 0.91, 9.652], [3.048, 6.274, 8.331], [5.885, 6.105, 9.828], [3.704, 4.766, 5.866], [3.866, 1.414, 7.376], [1.798, 8.687, 11.428], [0.138, -0.159, 14.263], [5.513, 8.206, 5.251], [6.378, 4.652, 11.914], [8.765, 9.824, 6.184], [5.03, 0.634, 8.193], [2.208, 0.648, 5.427], [1.361, 9.289, 14.175], [2.309, 9.471, 12.802], [5.663, 7.367, 8.857], [8.138, 8.614, 11.261], [8.504, 1.605, 9.7], [8.962, 6.721, 6.375], [3.853, 5.118, 12.196], [8.94, 5.704, 7.655], [10.147, 10.12, 5.339], [2.54, 5.694, 11.4], [7.987, 1.631, 8.17], [7.657, 6.452, 5.404], [0.04, 3.918, 8.812], [5.44, 9.821, 7.302], [5.764, 9.775, 5.694], [8.961, 4.293, 8.451], [0.23, 8.396, 11.679], [6.578, 9.087, 11.08], [10.478, 2.674, 11.102], [3.611, 1.467, 5.776], [2.461, 5.691, 5.263], [5.221, 4.915, 13.053], [8.666, 0.412, 7.374], [9.108, 1.758, 11.167], [1.766, 6.825, 7.51], [0.857, 10.192, 8.984], [6.324, 6.992, 7.448], [7.869, 4.382, 9.696], [4.084, 2.428, 10.288], [6.371, 1.542, 8.243], [6.106, 6.777, 5.843], [9.604, 0.292, 11.708], [8.414, 3.063, 7.521], [5.112, 5.533, 5.44], [1.96, 9.523, 10.047], [1.471, 6.856, 5.901], [6.233, 8.719, 9.524], [9.953, 9.527, 9.47], [4.819, 0.511, 5.099], [5.279, 6.259, 14.018], [8.879, 8.308, 6.78], [5.21, 3.545, 9.776], [3.632, 4.993, 7.486], [3.628, 3.132, 5.453], [2.758, 7.379, 11.681], [0.815, 1.306, 9.056], [9.545, 9.306, 11.025], [6.466, 0.173, 11.337], [1.202, 9.896, 5.846], [1.726, 8.403, 5.366], [6.34, 4.63, 10.272], [1.096, 9.805, 7.45], [4.09, 7.516, 8.529], [7.354, 10.024, 5.367], [8.117, 2.298, 12.319], [2.515, 2.945, 10.012], [0.903, 2.798, 9.726], [10.402, 6.494, 5.633], [4.247, 8.875, 21.307], [9.504, 8.87, 21.319], [5.394, 0.122, 21.741], [5.975, -0.023, 15.538], [1.779, 3.609, 18.074], [0.468, 1.87, 19.922], [4.912, 8.675, 15.137], [5.72, 5.374, 19.922], [5.39, 3.625, 21.736], [9.517, 6.996, 17.892], [4.243, 5.371, 21.306], [8.25, 1.87, 19.736], [6.077, 1.506, 12.712], [1.585, 0.122, 20.204], [6.967, 3.656, 18.036], [0.5, 6.997, 16.395], [1.856, 2.016, 15.999], [8.405, 5.349, 17.557], [0.471, 8.872, 19.924], [8.245, 5.374, 19.735], [1.768, 0.365, 18.099], [9.505, 3.582, 17.616], [4.198, 3.665, 17.171], [1.58, 7.121, 20.2], [5.863, 3.652, 16.123], [3.103, 1.934, 17.62], [9.76, 5.459, 15.975], [2.954, 0.127, 21.679], [0.792, 0.186, 16.423], [0.147, 7.116, 21.734], [2.968, 5.367, 17.608], [5.39, 7.122, 21.737], [4.487, 6.391, 16.933], [7.414, 0.092, 18.027], [8.208, 0.122, 21.697], [5.968, 7.106, 15.973], [4.244, 1.871, 21.308], [4.536, 0.968, 16.648], [2.993, 5.368, 19.717], [10.193, 9.025, 16.748], [1.581, 3.62, 20.201], [2.999, 8.883, 19.719], [5.629, 8.24, 12.008], [5.725, 8.875, 19.927], [8.185, 1.966, 17.638], [7.01, 5.296, 15.974], [2.95, 3.623, 21.675], [9.502, 1.868, 21.318], [0.465, 5.369, 19.918], [10.26, 3.093, 14.366], [8.205, 7.122, 21.692], [6.835, 3.622, 20.218], [0.147, 3.619, 21.736], [6.944, 2.016, 16.026], [2.997, 1.87, 19.718], [2.314, 9.871, 15.352], [2.951, 7.124, 21.669], [9.616, 1.313, 16.385], [8.381, 8.717, 17.661], [1.055, 7.762, 14.553], [9.499, 5.368, 21.318], [7.014, 7.104, 17.953], [8.204, 3.621, 21.692], [8.254, 8.88, 19.736], [0.444, 3.676, 16.134], [0.151, 0.119, 21.739], [1.738, 6.956, 17.982], [6.839, 0.123, 20.221], [5.416, 3.642, 14.092], [5.724, 1.872, 19.928], [6.834, 7.123, 20.219], [1.77, 5.249, 15.982], [4.882, 0.589, 13.98], [1.195, 5.147, 11.913], [0.115, 4.006, 12.701], [3.293, 0.967, 14.884], [4.191, 8.059, 13.334], [9.175, 1.363, 14.16], [7.365, 0.442, 14.098], [7.229, 8.793, 16.022]]}, "run_times": ["melt and quench of 2 cells with the learned potential PET-MAD, 64 runs (152 atoms): 3,425 to 6,943 s each on 4 vCPUs (AMD EPYC, Intel Xeon).", "r²SCAN relaxation, 128 runs (152 atoms): 103 to 882 s each on 16 vCPUs (AMD EPYC, Intel Xeon).", "HSE06 single point, 4 runs (152 atoms): 341 to 690 s each on 16 vCPUs (AMD EPYC, Intel Xeon)."]}